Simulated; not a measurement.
{"formula": "CaV4O10", "space_group": "Pmm2", "property": "refractive index and optical absorption", "method": {"name": "r²SCAN+U by independent particles, moved to HSE06's gap, without excitons, local fields, phonons or spin–orbit coupling", "program": "dft", "known_error": "We have no test on magnets, and in our tests on 54 other crystals with direct gaps over 1.2 eV, it missed the refractive index measured below the gap by 3% on average."}, "notes": ["HSE06 can hold up moments and open a false gap in a compound that is really a metal, as many with one d electron or a mixed valence are.", "The onsets share the error of HSE06's gap. In our tests on seven magnetic oxides of Ti or V, HSE06's gap was 0.9 to 2.2 eV wider than the measured one.", "The remaining notes are on the crystal's structure and ground state.", "r²SCAN+U can choose the wrong magnetic order, or give one to a crystal that really has none.", "A U can give moments to a compound with one d electron that really has none, as it does the metal SrVO₃, and VO₂, whose ions really pair."], "caution": "Some of these results are doubtful; see the notes after them.", "values": {"refractive_index_at_long_wavelengths": 2.08, "electronic_permittivity": 4.34, "refractive_index_at_589_nm": 2.25, "refractive_index_at_589_nm_by_polarisation": {"along a": 2.23, "along b": 2.33, "along c": 2.2}, "birefringence_at_long_wavelengths": 0.131, "birefringence_at_589_nm": 0.125, "abbe_number": null, "onset_of_direct_absorption_at_1_per_μm_eV": 1.69, "onset_above_band_gap_eV": 0.04, "onset_of_direct_absorption_at_10_per_μm_eV": 4.17, "direct_absorption_at_589_nm_per_μm": 2.3, "efficiency_of_an_ideal_solar_cell_0.5_μm_thick_by_direct_absorption_percent": 10.6}, "structure": {"cell": {"a": 3.578, "b": 11.288, "c": 4.812}, "sites": [["Ca", "1a", 0, 0, 0], ["V", "2g", 0, 0.3491, 0.2212], ["V", "2h", 0.5, 0.1553, 0.4619], ["O", "1b", 0, 0.5, 0.3264], ["O", "1c", 0.5, 0, 0.3101], ["O", "2g", 0, 0.1768, 0.3202], ["O", "2g", 0, 0.3501, 0.8943], ["O", "2h", 0.5, 0.1276, 0.7979], ["O", "2h", 0.5, 0.3217, 0.3336]], "relaxed_in": "r²SCAN+U (U = 1 eV on V)", "starting_structure": "a calculated one from the Alexandria database"}, "ground_state": {"method": "r²SCAN+U", "program": "dft", "energy_above_hull_meV_per_atom": 37, "magnetic_order": "antiferromagnetic"}, "notes_on_the_results": {"notes": ["Every transition is moved up by 1.34 eV, which makes the least direct gap 1.69 eV, as in HSE06. The band gap in HSE06 is 1.65 eV, and without phonons nothing is absorbed between the two.", "The transition across r²SCAN+U's least direct gap is forbidden or nearly so: its Kane energy 2|p|²/m is under 0.01 eV. No transition at that point up to 3.0 eV higher has a mean Kane energy of 1 eV.", "Some polarisation reaches 1 per μm at 1.69 eV, but from 2.30 to 3.27 eV none does, and only at 3.47 eV do they all. By axis, it is first reached at 2.09 eV along a, 1.69 eV along b and 3.44 eV along c.", "Up to 9 eV, the mean ε₂, smoothed, has 5 peaks, of which the lowest in energy and the most prominent are 0.34 at 2.2 eV, 3.0 at 4.3 eV, 5.1 at 6.0 eV and 6.4 at 7.8 eV.", "Light of 589 nm lies above the direct gap, so the index there is the real part of a complex one, which we haven't tested and which can change fast with the wavelength. The mean index rises by 0.0339 from 656 to 486 nm, for an Abbe number of 36.6, which doesn't count, since the crystal absorbs at or near those wavelengths.", "Sunlight (AM1.5G) offers 23.9 mA/cm² above the band gap of 1.65 eV, of which a film 500 nm thick on a mirror, with no reflection at its front, absorbs 8.7. With only the radiative loss of a perfect absorber with that gap, a film's efficiency would be 10.6%. That is as uncertain as the absorption near the edge.", "The shift exceeds the gap that it corrects, so the strength of the absorption near the edge is uncertain. Where that absorption is strong, the index is uncertain too, even at long wavelengths. In a magnet one shift for all transitions is crude, and those within an ion's own shell, which colour many such crystals, are missing.", "A weaker band lies below the main absorption, and the onset at 1 per μm may be either's.", "The remaining notes are on the crystal's structure and ground state.", "Learned potentials relaxed some other structures of this formula and put them higher, and DFT didn't calculate them, so one may still be lower."]}, "run_times": {"this_property": ["HSE06 single point with band energies (30 atoms, 25 k-points, bands at 2 k-points, spin-polarised): 6.3 min on 16 vCPUs (Intel Xeon).", "r²SCAN+U single point with independent-particle optics, 2 runs (30 atoms, 256 k-points, spin-polarised): 3.0 min (1 k-point for the optics, 85 empty bands) and 65 min (136 empty bands) on 16 vCPUs.", "Together these used 20 vCPU-hours."]}}